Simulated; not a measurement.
{"formula": "CoAlO3", "space_group": "R-3", "property": "phonon spectrum", "method": {"name": "harmonic phonons by finite displacements in r²SCAN+U", "program": "The DFT code for the forces and phonopy 4.13 for the interpolation, with our own scripts for the force constants and sums", "known_error": "In our tests of r²SCAN on insulators without moments, the highest optical frequency at Γ, without any longitudinal shift, was typically 1.3% from the measured one (91 crystals) and the entropy at 298 K 1.2% (62), with nine in ten within about 6 and 4%, but one soft polar mode was 30% too low."}, "notes": ["The force constants are from frozen waves at 4 distinct wavevectors, on a superlattice that is at least 9 Å across.", "The LO–TO splitting is from Born charges and ε∞ found by perturbation theory with r²SCAN+U.", "The optical frequencies at Γ are without the shift of the longitudinal modes.", "On a superlattice under 10 Å across the displacements may be off by 5% or more, since it has few of the long waves on which they rest.", "The sums over the modes are given whether or not the crystal survives to each temperature, and leave out anharmonicity and thermal expansion.", "An instability between the calculated wavevectors could be missed, as could a weak one to a uniform strain.", "The Debye temperature is that of a Debye spectrum with the same mean frequency, and can lie far from the usual one, which rests on the sound waves.", "The dispersion's lines are in the reciprocal axes of the conventional cell, and run from Γ up to the wave that doubles the primitive cell. A point with * is interpolated, which is least sure for the lowest branches, and can make a real mode imaginary. At ζ = 0 the longitudinal modes have their shift for that direction. On a superlattice under 10 Å across, a low mode with * can be off by half or more, as one was in our test of HfVGe.", "Wavevectors q are in the reciprocal axes of the conventional cell.", "The remaining notes are on the crystal's structure and ground state.", "In a compound of low-spin Fe, Co or Ni without moments, the gap in r²SCAN+U can be too wide as well as too narrow."], "values": {"has_imaginary_modes": false, "highest_frequency_cm-1": 804, "optical_frequencies_at_gamma_cm-1": [312, 366, 366, 370, 370, 381, 394, 394, 438, 468, 468, 485, 485, 500, 528, 573, 575, 575, 602, 602, 621, 675, 675, 682, 708, 708, 749], "highest_longitudinal_frequency_at_gamma_cm-1": 804, "frequencies_at_zone_boundary_cm-1": {"q = (0, 0, 3/2)": [181, 181, 255, 255, 280, 305, 340, 381, 381, 401, 439, 439, 452, 452, 489, 489, 492, 512, 582, 582, 598, 598, 657, 659, 659, 662, 718, 718, 759, 791], "q = (0, 1/2, 1)": [201, 219, 278, 282, 289, 301, 317, 326, 360, 395, 415, 439, 444, 445, 496, 498, 524, 526, 560, 576, 613, 618, 618, 630, 655, 697, 708, 725, 737, 751], "q = (1/2, 0, 1/2)": [207, 216, 216, 233, 293, 306, 333, 386, 387, 400, 423, 437, 442, 455, 469, 498, 504, 523, 547, 582, 586, 618, 624, 634, 658, 676, 725, 734, 763, 768]}, "dispersion_cm-1": {"(ζ, 0, 0)": {"ζ = 0": [0, 0, 0, 312, 366, 370, 370, 377, 381, 394, 394, 438, 468, 476, 485, 485, 500, 528, 573, 575, 575, 602, 621, 646, 675, 682, 708, 708, 749, 804], "ζ = 3/4*": [173, 182, 249, 278, 289, 301, 342, 359, 373, 414, 424, 440, 455, 459, 475, 483, 502, 530, 580, 583, 592, 611, 631, 642, 654, 683, 710, 723, 758, 773], "ζ = 3/2": [201, 219, 278, 282, 289, 301, 317, 326, 360, 395, 415, 439, 444, 445, 496, 498, 524, 526, 560, 576, 613, 618, 618, 630, 655, 697, 708, 725, 737, 751]}, "(ζ, ζ, 0)": {"ζ = 0": [0, 0, 0, 312, 366, 370, 370, 377, 381, 394, 394, 438, 468, 476, 485, 485, 500, 528, 573, 575, 575, 602, 621, 646, 675, 682, 708, 708, 749, 804], "ζ = 1/3*": [225, 229, 233, 245, 273, 308, 333, 349, 383, 403, 420, 431, 451, 455, 477, 489, 510, 531, 548, 586, 590, 615, 624, 638, 656, 677, 724, 731, 748, 759], "ζ = 1/2": [201, 219, 278, 282, 289, 301, 317, 326, 360, 395, 415, 439, 444, 445, 496, 498, 524, 526, 560, 576, 613, 618, 618, 630, 655, 697, 708, 725, 737, 751]}, "(0, 0, ζ)": {"ζ = 0": [0, 0, 0, 312, 366, 366, 370, 370, 381, 394, 394, 465, 468, 468, 485, 485, 525, 528, 575, 575, 602, 602, 621, 675, 675, 675, 708, 708, 749, 786], "ζ = 3/4*": [111, 111, 176, 310, 310, 311, 359, 378, 378, 426, 426, 456, 456, 460, 478, 489, 489, 533, 580, 580, 599, 599, 635, 664, 664, 671, 715, 715, 756, 788], "ζ = 3/2": [181, 181, 255, 255, 280, 305, 340, 381, 381, 401, 439, 439, 452, 452, 489, 489, 492, 512, 582, 582, 598, 598, 657, 659, 659, 662, 718, 718, 759, 791]}}, "density_of_states": {"bin_width_cm-1": 50, "percent_of_modes": [0, 0, 1, 3, 5, 8, 7, 7, 11, 11, 8, 9, 10, 7, 8, 5, 0]}, "mean_frequency_cm-1": 488, "mean_frequency_by_element_cm-1": {"Co": 359, "Al": 425, "O": 552}, "debye_temperature_of_the_mean_frequency_K": 936, "widest_gap_cm-1": 0, "zero_point_energy_meV_per_atom": 90.7, "vibrational_free_energy_meV_per_atom": {"50 K": 91, "100 K": 90, "200 K": 87, "298 K": 79, "600 K": 23, "1000 K": -105}, "vibrational_entropy_J_per_K_mol_atoms": {"50 K": 0.1, "100 K": 1.1, "200 K": 5.5, "298 K": 10.8, "600 K": 24.4, "1000 K": 36.2}, "isochoric_heat_capacity_J_per_K_mol_atoms": {"50 K": 0.4, "100 K": 3.0, "200 K": 10.6, "298 K": 16.0, "600 K": 22.1, "1000 K": 23.8}, "isochoric_specific_heat_at_298_K_J_per_g_K": 0.596, "mean_on_site_force_constant_N_per_m": {"Co": 520, "Al": 318, "O": 309}, "rms_displacement_along_one_axis_at_298_K_Å": {"Co": 0.044, "Al": 0.053, "O": 0.057}, "rms_displacement_along_one_axis_at_0_K_Å": {"Co": 0.031, "Al": 0.041, "O": 0.047}, "rms_displacement_by_axis_at_298_K_Å": {"Co": {"c": 0.045, "perpendicular to c": 0.044}, "Al": {"c": 0.055, "perpendicular to c": 0.053}, "O": {"c": 0.059, "perpendicular to c": 0.056}}}, "structure": {"cell": {"a": 4.777, "c": 12.961}, "sites": [["Co", "6c", 0, 0, 0.1556], ["Al", "6c", 0, 0, 0.3537], ["O", "18f", 0.0008, 0.3048, 0.251]], "relaxed_in": "r²SCAN+U (U = 2.3 eV on Co)", "starting_structure": "a calculated one from the Materials Project"}, "ground_state": {"method": "r²SCAN+U", "program": "dft", "energy_above_hull_meV_per_atom": 48, "magnetic_order": "none"}, "notes_on_the_results": {"notes": ["The zone's boundary is listed only where a wave doubles the cell. The softest mode there has 69% of its kinetic energy on Co and 27% on O, and moves the atoms mostly perpendicular to c. Co moves furthest.", "The spectrum has no gap wider than 6 cm⁻¹."]}, "run_times": {"this_property": ["r²SCAN+U single point, 11 runs (10 atoms, 6×6×6 k-mesh): 9 to 22 s each on 4 vCPUs (AMD EPYC), summing to 3.3 min.", "r²SCAN+U single point, 37 runs (20 atoms, 108 k-points): 7 to 16 s each on 16 vCPUs (AMD EPYC), summing to 7.1 min.", "r²SCAN+U DFPT permittivity and Born charges with their ground state (10 atoms, 100 k-points, further k-points of its own for the field's response): 9 s on 16 vCPUs (AMD EPYC).", "phonopy, phonon spectrum and thermal properties from given force constants (10 atoms): 5 s on 4 vCPUs (AMD EPYC).", "phonopy, phonon density of states from given force constants (10 atoms): 3 s on 4 vCPUs (AMD EPYC).", "phonopy, phonon dispersion from given force constants (10 atoms): 1 s on 4 vCPUs (AMD EPYC).", "Together these used 2.2 vCPU-hours."]}}